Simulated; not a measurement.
{"formula": "CsTl2NbSe4", "space_group": "I222", "property": "relaxed structure and formation energy", "method": {"name": "r²SCAN+rVV10", "program": "our DFT code"}, "notes": ["The hull is built from a list of measured and predicted phases of these elements, in the same method. Most of those were relaxed by a learned potential and then loosely by DFT, which in a few left the potential's cell as it was.", "In our tests the cohesive energies of 22 transition metals missed by 0.4 eV per atom on average, and a compound carries its elements' errors in proportion.", "Without spin–orbit coupling, which lowers free atoms of Tl, Pb, Bi and Po, the cohesive energy is too high.", "The formation energy is relative to bcc Cs, hcp Tl, bcc Nb and trigonal Se.", "Our list of phases has no other structure of this formula, so none was compared."], "caution": "Some of these results are doubtful; see the notes after them.", "values": {"formation_energy_eV_per_atom": -0.847, "energy_above_hull_meV_per_atom": 70, "cohesive_energy_eV_per_atom": 3.73, "band_gap_eV": 0.06, "gap_is_direct": false, "least_direct_gap_eV": 0.51, "density_g_per_cm3": 5.65, "volume_Å3_per_atom": 34.94, "magnetic_order": "none", "formation_energy_with_spin_orbit_eV_per_atom": -0.817, "band_gap_with_spin_orbit_eV": 0.0, "states_at_fermi_level_with_spin_orbit_per_eV_per_atom": 0.009, "dimensions_of_bonding": 3, "is_polar": false, "nearest_neighbours_Å": {"Nb–Se": 2.41, "Tl–Se": 3.04, "Cs–Se": 3.76}, "neighbours": {"Cs": "8 Se (4 at 3.76 and 4 at 3.82 Å)", "Tl": "4 Se (2 at 3.04 and 2 at 3.15 Å) and 1 Tl at 3.50 Å [TlSe₄, with angles of 90, 98, 124 and 164°]", "Nb": "4 Se at 2.41 Å [NbSe₄ tetrahedron, angles 107 to 114°]", "Se": "1 Nb at 2.41 Å, 2 Tl at 3.04 and 3.15 Å and 2 Cs at 3.76 and 3.82 Å"}, "lowest_mixture_of_other_formulas": [{"formula": "Tl3NbSe4", "space_group": "I-43m", "share_of_atoms": 0.667, "formation_energy_eV_per_atom": -0.677, "structure_is_from": "the Materials Project"}, {"formula": "Cs3NbSe4", "space_group": "Pnma", "share_of_atoms": 0.333, "formation_energy_eV_per_atom": -1.396}], "energy_above_that_mixture_meV_per_atom": 70}, "structure": {"cell": {"a": 7.429, "b": 8.38, "c": 8.98}, "sites": [["Cs", "2a", 0, 0, 0], ["Tl", "4j", 0, 0.5, 0.3049], ["Nb", "2c", 0, 0, 0.5], ["Se", "8k", 0.1931, 0.1692, 0.6464]], "relaxed_in": "r²SCAN+rVV10", "before_relaxation": {"source": "a calculated one from the Alexandria database", "space_group": "I222", "cell": {"a": 7.77, "b": 8.429, "c": 9.273}, "sites": [["Cs", "2a", 0, 0, 0], ["Tl", "4j", 0, 0.5, 0.2895], ["Nb", "2c", 0, 0, 0.5], ["Se", "8k", 0.1855, 0.1685, 0.6448]]}}, "notes_on_the_results": {"notes": ["DFT reaches this structure both by itself and after a learned potential has taken the relaxation's first steps. No distortion of lower symmetry was looked for, except any that an order of spins or orbitals brings, so the crystal may be unstable against one.", "The values with spin–orbit coupling rest on a further run, with no atom moved. All the others leave it out. In our tests on six compounds, our DFT code and VASP differed by 0.01 eV per atom on average in the coupling's effect on the formation energy. The states at the Fermi level that it has with the coupling are averaged over about 0.1 eV, and the mesh of k-points doesn't resolve so few.", "With a gap as narrow as this crystal's, r²SCAN+rVV10 can put the wrong valley lowest, as it does in Ge.", "Through its 4 Se, Tl shares corners with 4 Tl (Tl–Se–Tl 133°) and 4 Nb. Through its 4 Se, Nb shares corners with 8 Tl. That count leaves out Cs.", "No lower state came from starting with parallel spins.", "The band gap is indirect, from Γ to the zone-boundary point k = (0, 0, 1). The least direct gap lies at Γ. Here k is in the reciprocal axes of the conventional cell.", "With spin–orbit coupling it has no gap, as the valence and conduction bands touch.", "In r²SCAN+rVV10, a gap as narrow as this crystal's is often half the real one, or less."], "on_the_method": {"known_error": "On compounds with a large volume per atom in our tests, it missed measured formation enthalpies by 0.06 eV per atom and volumes by 1.7% on average. Its competing phases and elements may have used any of our builds. Put on one zero, their energies agreed within 0.13 meV per atom in nine of ten, but about one magnetic run in fifty ended in another state."}}, "run_times": {"relaxation_and_ground_state": ["The learned potential PET-MAD, first guess at the structure, which DFT may not use (8 atoms): 9 s on 4 vCPUs (AMD EPYC).", "Our DFT code, r²SCAN+rVV10 single point, 7 runs (8 atoms): from 18 s (3×3×3 k-mesh, spin-polarised) to 52 s (6×6×6 k-mesh) on 4 vCPUs (Intel Xeon), summing to 3.4 min.", "Our DFT code, r²SCAN+rVV10 single point (8 atoms, 7×7×7 k-mesh): 17 s on 16 vCPUs (Intel Xeon).", "Our DFT code, r²SCAN+rVV10 relaxation, 2 runs (8 atoms): 14 s (144 k-points, 3 steps) and 19 s (4×4×4 k-mesh, 6 steps) on 16 vCPUs (Intel Xeon).", "Our DFT code, r²SCAN+rVV10 relaxation (8 atoms, 3×3×3 k-mesh, 5 steps): 26 s on 4 vCPUs (Intel Xeon).", "Our DFT code, r²SCAN+rVV10 single point with band energies (8 atoms, 96 k-points, bands at 91 k-points): 18 s on 16 vCPUs (Intel Xeon).", "Our DFT code, r²SCAN+rVV10 single point with band energies (8 atoms, 96 k-points, bands at 8 k-points): 40 s on 4 vCPUs (Intel Xeon).", "Our DFT code, r²SCAN+rVV10+SOC single point with band energies (8 atoms, 45 k-points, bands at 10 k-points): 18 s on 16 vCPUs (Intel Xeon).", "Our DFT code, r²SCAN+rVV10+SOC single point with density of states (8 atoms, 4×4×4 k-mesh, 8×8×8 k-mesh for the density of states): 2.4 min on 16 vCPUs (Intel Xeon).", "Together these used 79 vCPU-minutes."]}}